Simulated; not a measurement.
{"formula": "BaLaBiNiO6", "space_group": "P1", "property": "surface energy and band edges", "of": {"face": "(0 1 -1)", "terminations": ["half a plane of Ni, with O at 0.86 Å beneath it as cut", "half a plane of Ni, with O at 1.01 Å beneath it as cut"]}, "method": {"name": "r²SCAN+U (U = 2.4 eV on Ni) on a slab", "program": "dft"}, "notes": ["The cut leaves half of one plane on each side, and a face that ends in a whole plane can have very different values.", "The cut breaks 10.3 Ba–O (2.74 to 3.01 Å), 10.3 Ni–O (2.06 to 2.11 Å) and 6.8 La–O (2.51 to 3.26 Å) bonds per nm², besides 3.4 La–O (3.29 Å) contacts, for the two new faces together.", "The slab's two sides differ, so its energy and stress are their means, and any pair of numbers is in the order of the terminations.", "With a U, the d or f electrons at a face may have several states, and no other was sought.", "The slab is bare and stoichiometric. A learned potential (PET-OMat) chose its cut and starting positions, from which r²SCAN+U relaxed it, with its middle held.", "The values leave out spin–orbit coupling.", "The remaining notes are on the crystal's structure and ground state.", "In our tests on oxides of divalent Mn or Ni, the gap in r²SCAN with a U was mostly too narrow, by up to 1.8 eV.", "r²SCAN+U can choose the wrong magnetic order, or give one to a crystal that really has none."], "caution": "The crystal's structure or ground state is in some doubt; see the notes after the results.", "structure": {"cell": {"a": 5.783, "b": 5.785, "c": 5.802, "alpha": 119.53, "beta": 119.63, "gamma": 90.36}, "sites": [["Ba", "1a", 0, 0, 0], ["La", "1a", 0.4877, 0.5181, 0.0034], ["Bi", "1a", 0.7516, 0.2515, 0.5027], ["Ni", "1a", 0.2499, 0.7521, 0.5026], ["O", "1a", 0.0493, 0.4485, 0.4939], ["O", "1a", 0.0517, 0.5197, 0.0062], ["O", "1a", 0.4772, 0.9534, 0.9995], ["O", "1a", 0.4914, 0.0972, 0.5899], ["O", "1a", 0.5337, 0.5333, 0.4648], ["O", "1a", 0.9302, 0.9258, 0.462]], "relaxed_in": "r²SCAN+U (U = 2.4 eV on Ni)", "starting_structure": "a calculated one from the Alexandria database", "slab": {"atoms": 100, "thickness_A": 23.7, "surface_cell": {"a": 5.78, "b": 10.12, "gamma": 90.2}}}, "values": {"mean_surface_energy_J_per_m2": null, "ionisation_energy_eV": null, "electron_affinity_eV": null}, "ground_state": {"method": "r²SCAN+U", "program": "dft", "energy_above_hull_meV_per_atom": 33, "magnetic_order": "antiferromagnetic"}, "notes_on_the_results": {"notes": ["The slab, or the cell that it's set against, may not have kept the crystal's state of spins and orbitals, since the slab has under a quarter of that cell's gap. More than 3.5 Å below the face, neighbouring atoms move 0.5 Å against each other as the slab relaxes, so it may no longer be a piece of this crystal. So its figures are unreliable, and none is given as a value.", "The remaining notes are on the crystal's structure and ground state.", "The crystal's relaxation began in space group Cm with 10 atoms in the primitive cell, and didn't keep that symmetry."], "on_the_method": {"known_error": "None applies, since it gives no value."}}, "run_times": {"this_property": ["The learned potential PET-OMat, first guess at the structure, which DFT may not use (20 atoms): 8 s on 4 vCPUs (AMD EPYC).", "The learned potential PET-OMat, screening and relaxations of candidate slabs, 6 runs (at most 96 atoms): from 53 s (1 face) to 4.3 min (12 faces) on 16 vCPUs (AMD EPYC), summing to 11 min.", "r²SCAN+U single point, 29 runs (spin-polarised): from 11 s (20 atoms, 48 k-points) to 16 min (100 atoms, 49 k-points, cell with vacuum) on 16 vCPUs, summing to 1.9 h.", "r²SCAN+U single point, 9 runs (spin-polarised, cell with vacuum): from 7.0 min (120 atoms, 50 k-points) to 31 min (100 atoms, 60 k-points) on 32 vCPUs, summing to 3.0 h.", "r²SCAN+U relaxation in a fixed cell, 6 runs (spin-polarised, cell with vacuum): from 1.8 min (60 atoms, 6 k-points, 7 steps) to 25 min (80 atoms, 28 k-points, 5 steps) on 16 vCPUs (Intel Xeon), summing to 57 min.", "r²SCAN+U relaxation in a fixed cell, 2 runs (28 k-points, spin-polarised, cell with vacuum): 15 min (100 atoms, 4 steps) and 17 min (120 atoms, 7 steps) on 32 vCPUs (Intel Xeon).", "r²SCAN+U single point with band energies (100 atoms, 60 k-points, bands at 22 k-points, spin-polarised, cell with vacuum): 45 min on 32 vCPUs (Intel Xeon).", "r²SCAN+U single point with band energies (20 atoms, 24 k-points, bands at 1 k-point, spin-polarised): 41 s on 4 vCPUs (Intel Xeon).", "r²SCAN+U single point with band energies (100 atoms, 15 k-points, bands at 22 k-points, spin-polarised, cell with vacuum): 16 min on 16 vCPUs (Intel Xeon).", "HSE06 single point with band energies (20 atoms, 24 k-points, bands at 1 k-point, spin-polarised): 54 s on 16 vCPUs (Intel Xeon).", "HSE06 single point (60 atoms, 8 k-points, spin-polarised, cell with vacuum): 8.8 min on 16 vCPUs (AMD EPYC).", "HSE06 single point (80 atoms, 8 k-points, spin-polarised, cell with vacuum): 19 min on 32 vCPUs (Intel Xeon).", "Together these used 201 vCPU-hours.", "These runs were for 8 cuts of its faces together."]}}